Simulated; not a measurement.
{"formula": "MgZnSi2P4", "space_group": "I-4", "property": "quasiparticle band gap", "method": {"name": "G₀W₀ from r²SCAN, without phonons or spin–orbit coupling, but for the values that name the coupling", "program": "dft", "known_error": "In our tests on 44 semiconductors without heavy atoms, none an oxide, G₀W₀ from r²SCAN missed the measured band gap by 0.15 eV on average, and was more often too wide."}, "notes": ["Those differ slightly, which adds to the error of any difference between the runs, and can by itself fail a check.", "For the gap with spin–orbit coupling, each band edge is moved as the coupling moves it in r²SCAN.", "The DFT code gives the quasiparticle levels, and our own scripts extrapolate them in plane waves and k-points and interpolate them onto a denser mesh of k-points."], "values": {"band_gap_eV": 2.22, "gap_type": "direct", "valence_top_at": "Γ", "conduction_bottom_at": "Γ", "least_direct_gap_eV": 2.22, "numerical_error_eV": 0.06, "quasiparticle_weight_at_valence_top": 0.77, "quasiparticle_weight_at_conduction_bottom": 0.8, "gap_between_the_same_states_in_r²SCAN_eV": 1.6, "gap_between_the_same_states_with_bare_exchange_eV": 7.0, "band_gap_with_spin_orbit_eV": 2.22, "least_direct_gap_with_spin_orbit_eV": 2.22}, "structure": {"cell": {"a": 5.525, "c": 10.435}, "sites": [["Mg", "2a", 0, 0, 0], ["Zn", "2c", 0, 0.5, 0.25], ["Si", "2b", 0, 0, 0.5], ["Si", "2d", 0, 0.5, 0.75], ["P", "8g", 0.2201, 0.2413, 0.6289]], "relaxed_in": "r²SCAN", "starting_structure": "a calculated one from the Open Quantum Materials Database"}, "ground_state": {"method": "r²SCAN", "program": "dft", "energy_above_hull_meV_per_atom": 16, "band_gap_eV": 1.6, "magnetic_order": "none"}, "notes_on_the_results": {"notes": ["On 64 k-points, with the screening and the empty bands cut off at 100 eV, G₀W₀'s gap is an unconverged 2.05 eV. Extrapolating the mesh, from 32 and 64 points, changes that by +0.01 eV. Extrapolating the basis, by runs with harder PAW files and cutoffs of up to 260 eV on a coarser mesh, and by a remainder that is fitted to higher cutoffs in small cells, changes it by +0.16 eV. The numerical error is about ±0.06 eV, mostly from the basis.", "Spin–orbit coupling changes r²SCAN's gap by under 0.02 eV."]}, "run_times": {"this_property": ["G₀W₀@r²SCAN quasiparticle energies with their ground state, 4 runs (8 atoms, 387 bands, 100 eV screening cutoff): from 9 s (4 k-points) to 61 s (4×4×4 k-mesh) on 4 vCPUs (AMD EPYC), summing to 1.8 min.", "G₀W₀@r²SCAN quasiparticle energies with their ground state, 3 runs (8 atoms, 4 k-points): from 28 s (418 bands, 105 eV screening cutoff) to 7.3 min (1,545 bands, 260 eV screening cutoff) on 4 vCPUs (AMD EPYC), summing to 8.8 min.", "r²SCAN single point with band energies, 2 runs (8 atoms, 4×4×4 k-mesh): 5 s (bands at 4 k-points) and 5 s (bands at 5 k-points) on 4 vCPUs.", "r²SCAN+SOC single point with band energies (8 atoms, 4×4×4 k-mesh, with a search for the band edges over many further k-points): 7 s on 16 vCPUs (AMD EPYC).", "Together these used 45 vCPU-minutes."]}}